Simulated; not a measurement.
{"formula": "CuCdAlTe3", "space_group": "Cm", "property": "point defect", "of": {"defect": "Li on Cd's site"}, "method": {"name": "HSE06 supercell at one k-point, with the atoms held where r²SCAN+rVV10 left them after a search in PBEsol, and corrected for its size", "program": "VASP 6.6.1, with our DFT code for the band gap and the permittivities, and pydefect 0.10.1 for the correction", "known_error": "Only two deep acceptors' levels were checked, which were 0.06 and 0.13 eV deeper than measured."}, "notes": ["Charges from +1 to −1 were calculated, in a supercell of 48 atoms whose images lie 10.7 Å apart. There, at one mean-value k-point, away from Γ, VASP relaxed eight defect structures with PBEsol, and then, with r²SCAN+rVV10, the best at each charge that the defect held. A relaxation stops, often at its first step in the second functional, once it is predicted to gain under 4 meV more in the first or 8 meV in the second, and that gain is counted. One that runs out of steps may have up to 50 meV left. The size correction (after Kumagai and Oba) uses a static permittivity of 10.5 to 10.7 by axis.", "Only the nearest neighbours are listed, so longer bonds may be left out.", "A shallow level's depth isn't the hybrid's own, since the model takes its mass and permittivity from the study in r²SCAN.", "The remaining notes are on the crystal's structure and ground state.", "r²SCAN+rVV10 puts Cu's and Ag's filled d levels too high, so such a compound's gap is typically 0.6 to 1.1 eV too narrow, and can close."], "values": {"host_band_gap_eV": 1.51, "stable_charges": [0, -1], "transition_levels": [{"charges": "0/-1", "above_valence_band_eV": 0.04, "below_conduction_band_eV": 1.47, "kind": "shallow acceptor"}]}, "structure": {"cell": {"a": 14.451, "b": 4.342, "c": 6.21, "beta": 115.33}, "sites": [["Cu", "2a", 0, 0, 0], ["Cd", "2a", 0.3326, 0, 0.3168], ["Al", "2a", 0.6598, 0, 0.6341], ["Te", "2a", 0.1513, 0, 0.8802], ["Te", "2a", 0.5046, 0, 0.2199], ["Te", "2a", 0.8347, 0, 0.606]], "relaxed_in": "r²SCAN+rVV10", "starting_structure": "a calculated one, made by putting other elements into a structure from the Materials Project or the Crystallography Open Database and relaxing it with the learned potential PET-OMat"}, "ground_state": {"method": "r²SCAN+rVV10", "program": "our DFT code", "energy_above_hull_meV_per_atom": 16, "magnetic_order": "none"}, "repeats": [{"of": "the study of a defect in HSE06", "report": ["Our DFT code repeated one HSE06 run for each charge that counts, on the structure that was picked from VASP's runs, with its own PAW files. Counting from the valence-band top, it has (0/−1) shallow, about 0.043 eV from the valence-band top by a hydrogen-like model (shallow, about 0.043 eV from the valence-band top by a hydrogen-like model). VASP's values are in brackets. Any hydrogen-like estimate comes from our DFT code's own mass. The gap, the step from the supercell's k-point to the true valence-band top and the permittivity weren't repeated. Our DFT code's orbitals weren't examined, so VASP's runs decide which states count. A shallow level is a hydrogen-like estimate, and the search for a deeper state wasn't repeated.", "VASP finds no donor level, and the states that our DFT code repeated give none."], "run_times": {"this_calculation": ["Our DFT code, HSE06 single point, 3 runs (48 atoms, 1 k-point): from 59 s (charged cell) to 3.0 min (spin-polarised) on 16 vCPUs (AMD EPYC), summing to 5.4 min.", "pydefect, finite-size charge corrections: 2 s on 4 vCPUs (Intel Xeon).", "Our DFT code, r²SCAN+rVV10 single point with band energies (6 atoms, 135 k-points, bands at 26 k-points): 19 s on 4 vCPUs (AMD EPYC).", "Together these used 87 vCPU-minutes."]}}], "notes_on_the_results": {"notes": ["VASP then ran HSE06 on two of the defect's structures and on the perfect cell, with the atoms held. Those are the states that were stable in r²SCAN or might become so, and the hybrid hasn't tested any other charge. The valence-band top is the perfect cell's highest level, moved by r²SCAN's step from its k-point to the true top, and the gap of 1.5 eV is HSE06's by our DFT code. These values leave out spin–orbit coupling, which narrows the ground state's gap by 0.10 eV.", "As the Fermi level rises through the gap, the defect's charge goes from 0 to −1. (0/−1) is shallow: no deeper state of its hole was found, and a hydrogen-like model with a calculated band mass of 0.36 free-electron masses binds it by roughly 0.043 eV. No positive state was found to be stable in the gap.", "Counting from the valence-band top, the study from r²SCAN+rVV10's energies, in the same gap, has (0/−1) at 0.15 eV.", "At a charge of −1, it has 4 Te at 2.70 to 2.76 Å, where Cd had 4 Te at 2.80 to 2.85 Å."]}, "run_times": {"this_property": ["Our DFT code, r²SCAN single point, 2 runs (6 atoms): 11 s (48 k-points) and 22 s (243 k-points) on 4 vCPUs (AMD EPYC).", "Our DFT code, r²SCAN single point with band energies, 3 runs (6 atoms): from 10 s (48 k-points, bands at 5 k-points) to 23 s (48 k-points, bands at 110 k-points) on 4 vCPUs (AMD EPYC), summing to 46 s.", "Our DFT code, HSE06 single point with band energies (6 atoms, 72 k-points, bands at 1 k-point): 59 s on 16 vCPUs (AMD EPYC).", "Our DFT code, r²SCAN DFPT Γ-point phonons, permittivity and Born charges with their ground state (6 atoms, 135 k-points, further k-points of its own for the field's response): 52 s on 16 vCPUs (AMD EPYC).", "pydefect, finite-size charge corrections, 14 runs: 2 to 3 s each on 4 vCPUs, summing to 29 s.", "Its runs, timed or not, include those on the perfect crystal, and the semilocal search for the defect's structures."]}}